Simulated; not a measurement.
{"step": "CHC(O)CHC(C)O* + O* → CC(O)CHC(C)O* + OH*", "face": "Rh(211)", "about": "Part of a network of reactions for the thermal atomic layer deposition of Rh on itself. The slab was cut from the crystal at rev-vdW-DF2's lattice (a = 3.811 Å), and is 8.4 Å thick, with its lowest 50% of atoms held. It has (111) terraces three atoms wide, between (100) steps. In rev-vdW-DF2's tests of this slab with Cl, CO and an adatom, a finer k-mesh than the energies' moved an energy of adsorption by up to 0.02 eV (1.3%), a wider cell (where the site was the same) by 0.006 eV (0.4%), and more held layers by 0.03 eV (1.7%), where the percentages are of those energies' mean size. The clean slab has no moment in rev-vdW-DF2, but r²SCAN+rVV10 has a magnetic state that is 2 meV an atom lower, which isn't used.", "method": "Plane-wave PAW DFT in our DFT code. rev-vdW-DF2 made the structures and vibrations, from starts that learned potentials proposed, and r²SCAN+rVV10, optB88-vdW and RPBE are single points on those structures. optB88-vdW is close kin to rev-vdW-DF2, so their agreement shows little, and RPBE has no dispersion, so it binds large fragments too weakly. A star marks what is adsorbed. Each fragment is alone in its cell on a clean face, where a film that grows is crowded and rough. Energies are electronic, with no zero-point energy unless they say so. The slab is Rh72, with its lowest 36 atoms held, in a cell of 1.07 nm² by 25 Å, with a dipole correction. Its k-mesh is 2×2 shifted for structures and 3×3 for energies, which are extrapolated from a Gaussian smearing of 0.2 eV. Each energy had a search for lower electronic states. rev-vdW-DF2's also tested for a magnet, and the other methods have spin only where it found one. Wavenumbers are with the slab held still, so by the reduced mass the stretch of a bond to one of its atoms is too low, by up to about half where that atom is much the lighter. Reactants and products are each at their lowest found, and apart, from runs that aren't among those timed here. Atoms count as bonded within 1.22 times the sum of their covalent radii plus 0.1 Å, and hollows of different stacking aren't told apart.", "search": "The learned potential PET-MAD began 18 scans and 40 guesses with the bonds half made, and refined the lowest, which it also tried at 24 other places. Another learned potential climbed from 32 copies of the lowest tops. DFT tried 3 of the lowest paths, and a lower one may exist. Moves between sites and conformers are taken to be faster than the step. One calculator jumped between all these structures, which is the likely cause of any warning on its trajectory's energy.", "known_errors": ["Against 15 barriers of small molecules on Ru, Rh, Ir and NiAl, derived from measurements (three are those of functionals that match molecular beams, one of them RPBE), the mean absolute error was 0.41 eV (46% of the mean size) in rev-vdW-DF2, 0.50 (55%) in r²SCAN+rVV10, 0.35 (39%) in optB88-vdW and 0.16 (18%) in RPBE. On average rev-vdW-DF2 put the 7 from the gas 0.56 eV (77%) too low, the 5 splittings on the surface 0.29 eV (31%) too low and the 3 recombinations 0.28 eV (22%) too high. In rev-vdW-DF2, 29 differences between them of over 0.2 eV (0.87 on average) were 58% off, and 86% had the right sign. So rev-vdW-DF2 missed our pass mark (0.2 eV and 25%, with differences under 50% off and 85% right in sign). RPBE met it. Trends between faces are barely tested. No measured case had a halogen, a precursor or a large ligand, or was on Mo or a silicide.", "A random 162 steps were searched again on PET-MAD alone, about three times as hard and from another seed. In rev-vdW-DF2 its top was over 0.1 eV lower (about 14% of a typical barrier) in 24, and that much higher in 11. Only 10 of the lower ones were converged saddles that lead to the products, and those were at most 0.5 eV lower.", "As a test of the program alone, VASP made r²SCAN+rVV10 single points on the same structures for 1099 steps of smaller fragments without spin. Its barriers differed from our DFT code's by a mean 0.004 eV (0.6% of their mean size), and by at most 0.03."], "outcome": "The top is a saddle that was converged on DFT's forces, with a negative curvature along its mode. DFT relaxations from its two sides gave the structures before and after it. Those could stop at 0.05 eV/Å, so either may be a shelf and no true minimum.", "top_above_the_reactants_eV": {"rev-vdW-DF2": 1.24, "r²SCAN+rVV10": 1.25, "optB88-vdW": 1.3, "RPBE": 1.44, "range": "0.20 eV, 15% of their mean size (0.06 eV without RPBE)"}, "reaction_energy_eV": {"rev-vdW-DF2": -0.7, "r²SCAN+rVV10": -0.79, "optB88-vdW": -0.62, "RPBE": -0.77, "range": "0.17 eV, 24% of their mean size (0.17 eV without RPBE)", "signs": "agree"}, "rates": {"about": "By transition-state theory, at kT/h over the highest in free energy of the top and the two sides, with no tunnelling, diffusion or count of equivalent paths. Where two fragments meet, a constant is per site, and is to be multiplied by both coverages. The adsorbate's atoms vibrate harmonically on a rigid slab, with imaginary modes and those under 50 cm⁻¹ raised to that, which understates the entropy of what is loosely bound.", "°C": [200, 300, 400], "forward": {"rev-vdW-DF2_zero_point_change_to_the_top_eV": -0.13, "rev-vdW-DF2_prefactor_over_the_top_at_300_°C_per_s": "4.5e+12", "log10_rate_constant_per_s": {"rev-vdW-DF2": [0.8, 2.9, 4.4], "r²SCAN+rVV10": [0.7, 2.8, 4.3], "optB88-vdW": [0.2, 2.4, 3.9], "RPBE": [-1.3, 1.1, 2.9], "range": [2.1, 1.8, 1.5], "range_without_RPBE": [0.6, 0.5, 0.5]}}, "backward": {"rev-vdW-DF2_zero_point_change_to_the_top_eV": -0.16, "rev-vdW-DF2_prefactor_over_the_top_at_300_°C_per_s": "3.7e+12", "log10_rate_constant_per_s": {"rev-vdW-DF2": [-6.5, -3.1, -0.8], "r²SCAN+rVV10": [-7.5, -4.0, -1.5], "optB88-vdW": [-6.2, -2.9, -0.6], "RPBE": [-9.3, -5.5, -2.8], "range": [3.1, 2.6, 2.2], "range_without_RPBE": [1.3, 1.1, 0.9]}}}, "in_rev-vdW-DF2": {"apart": {"CHC(O)CHC(C)O*": "C to 3 Rh; C to 1 Rh (×2); O to 1 Rh (×2); C to 2 Rh", "O*": "O to 2 Rh", "CC(O)CHC(C)O*": "C to 3 Rh (×2); C to 2 Rh (×2); O to 1 Rh (×2); C to 1 Rh", "OH*": "O to 2 Rh"}, "along_the_path": {"before": {"eV_against_the_top_on_the_structures_mesh": -0.78, "parting_C7–H8_Å": 1.1, "forming_H8–O10_Å": 3.21, "bonded": "C to 3 Rh; C to 1 Rh (×2); O to 1 Rh (×2); C to 2 Rh; O to 3 Rh"}, "top": {"eV_against_the_top_on_the_structures_mesh": 0.0, "parting_C7–H8_Å": 1.36, "forming_H8–O10_Å": 1.27, "bonded": "C to 3 Rh; C to 1 Rh (×2); O to 1 Rh (×2); C to 2 Rh; O to 2 Rh"}, "after": {"eV_against_the_top_on_the_structures_mesh": -0.83, "parting_C7–H8_Å": 3.22, "forming_H8–O10_Å": 0.98, "bonded": "C to 3 Rh; C to 2 Rh; O to 1 Rh (×2); C to 1 Rh; C to 4 Rh; O to 2 Rh"}}, "at_the_top": {"bonds_to_the_slab_Å": {"C1–Rh(s)": [1.99, 2.0, 2.0], "C2–Rh(s)": [2.32], "O3–Rh(s)": [2.07], "C4–Rh(s)": [2.15], "C7–Rh(s)": [1.99, 2.04], "O9–Rh(s)": [2.12], "O10–Rh(s)": [1.98, 2.02]}, "own_bonds_Å": {"C1–C2": 1.48, "C2–O3": 1.32, "C2–C4": 1.46, "C4–C6": 1.5, "C6–C7": 1.44, "C7–H8": 1.36, "C6–O9": 1.28}, "bader_charge_e": -1.75, "bader_charges_e": {"C1": -0.32, "C2": 0.66, "O3": -1.0, "C4": -0.11, "C6": 0.78, "C7": -0.4, "O9": -1.04, "O10": -0.83}, "work_function_eV": {"clean": 5.15, "with_it": 5.33}, "d_band_centre_of_the_bonded_atoms_when_clean_eV": -1.76, "largest_move_of_a_slab_atom_Å": 0.12, "wavenumbers_cm-1": "1489i 142 200 243 261 306 320 334 338 365 407 463 490 502 548 590 608 620 692 757 899 943 1064 1112 1185 1194 1266 1289 1321 3032", "structure_Å": "C1 0.00 0.00 0.05; C2 -0.37 -0.82 1.22; O3 -1.56 -0.62 1.75; C4 0.52 -1.89 1.65; H5 0.25 -2.44 2.57; C6 1.96 -1.86 1.24; C7 2.54 -3.05 0.67; H8 3.66 -3.78 0.90; O9 2.60 -0.75 1.31; O10 4.53 -4.68 0.68; Rh(s) -1.32 0.62 -1.32; Rh(s) 0.79 -1.09 -1.43; Rh(s) 1.13 1.50 -0.60; Rh(s) -0.59 -2.82 0.06; Rh(s) -2.74 -1.10 0.12; Rh(s) 2.88 -2.73 -1.32; Rh(s) 1.40 -4.52 -0.02; Rh(s) 3.26 -0.20 -0.62; Rh(s) 4.99 -4.44 -1.28; Rh(s) 3.52 -6.25 0.02"}}, "run_times": ["a search for a fragment's poses with the learned potential PET-MAD (81 atoms): 549 s on 16 vCPUs (AMD EPYC).", "a search for a step's saddles with the learned potential PET-MAD (82 atoms): 1,661 s on 16 vCPUs (Intel Xeon).", "rev-vdW-DF2 search for a saddle and its ends in our DFT code, with the learned potential PET-MAD choosing the steps (82 atoms): 1,032 s on 16 vCPUs (AMD EPYC).", "rev-vdW-DF2 relaxation of a slab in our DFT code (72 atoms): 34 s on 16 vCPUs (AMD EPYC).", "rev-vdW-DF2 single point on a slab in our DFT code, with a search for lower electronic states, 3 runs (72 to 82 atoms): 25 to 446 s each on 16 vCPUs (AMD EPYC, Intel Xeon).", "r²SCAN+rVV10 single point on a slab in our DFT code, with a search for lower electronic states, 2 runs (72 to 82 atoms): 122 to 169 s each on 16 vCPUs (AMD EPYC).", "optB88-vdW single point on a slab in our DFT code, with a search for lower electronic states, 2 runs (72 to 82 atoms): 38 to 54 s each on 16 vCPUs (AMD EPYC).", "RPBE single point on a slab in our DFT code, with a search for lower electronic states, 2 runs (72 to 82 atoms): 29 to 185 s each on 16 vCPUs (AMD EPYC, Intel Xeon).", "searches for saddles and their ends with a learned potential, and not DFT (82 atoms): 15 s on one shared H100.", "rev-vdW-DF2 force constants of an adsorbate by finite differences in our DFT code, 2 runs (82 atoms): 652 to 1,439 s each on 16 vCPUs (AMD EPYC, Intel Xeon)."]}